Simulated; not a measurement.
{"formula": "Sc4NiPd2", "space_group": "R-3m", "property": "plasma frequency and Fermi velocity", "method": {"name": "r²SCAN", "program": "The DFT code and BoltzTraP2 26.3.1", "known_error": "In our tests on 28 metals, its plasma frequencies missed the measured ones by 13% in the median and were mostly too high, most of all in the magnets Fe and FeSn, at 1.7 and 2.6 times the measured."}, "notes": ["BoltzTraP2 interpolated the bands from 169 irreducible k-points. The sums over the Fermi surface are at 300 K, without spin–orbit coupling. The plasma frequency is Drude's, unscreened. All electrons are taken to have one mean free path λ, which isn't calculated. Correlations that make electrons heavier are left out."], "values": {"plasma_frequency_eV": 3.66, "rms_fermi_velocity_1e5_m_per_s": 3.68, "resistivity_times_mean_free_path_1e-16_ohm_m2": 14.4, "lowest_plasma_frequency_eV": 3.42, "highest_plasma_frequency_eV": 3.77, "resistivity_times_mean_free_path_along_best_axis_1e-16_ohm_m2": 13.6, "resistivity_times_mean_free_path_along_worst_axis_1e-16_ohm_m2": 16.1}, "structure": {"cell": {"a": 4.558, "c": 22.362}, "sites": [["Sc", "6c", 0, 0, 0.1245], ["Sc", "6c", 0, 0, 0.3753], ["Ni", "3a", 0, 0, 0], ["Pd", "6c", 0, 0, 0.2524]], "relaxed_in": "r²SCAN", "starting_structure": "a calculated one from the Alexandria database"}, "ground_state": {"method": "r²SCAN", "program": "dft", "energy_above_hull_meV_per_atom": 69, "magnetic_order": "none"}, "notes_on_the_results": {"notes": ["The plasma frequency is 3.77 eV in the ab plane and 3.42 along c, with a root mean square of 3.66. On their own k-mesh, these sums have 0.72 states per eV and atom at the Fermi level.", "The resistivity times λ is 13.6 × 10⁻¹⁶ Ω m² in the ab plane and 16.1 along c, with a harmonic mean of 14.4."]}, "run_times": {"this_property": ["r²SCAN single point with band energies, 2 runs (7 atoms, 392 k-points): 15 s (bands at 58 k-points) and 25 s (bands at 169 k-points) on 4 vCPUs (Intel Xeon).", "r²SCAN single point with band energies (7 atoms, 392 k-points, bands at 320 k-points): 9 s on 16 vCPUs (AMD EPYC).", "BoltzTraP2, band interpolation and Boltzmann transport, 2 runs (7 atoms, 4 bands): 4 s (58 irreducible k-points) and 4 s (169 irreducible k-points) on 4 vCPUs (AMD EPYC).", "Together these used 5.6 vCPU-minutes."]}}